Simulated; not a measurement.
{"formula": "Na3Np2TaN6", "space_group": "C2/m", "property": "band gap", "method": {"name": "HSE06, without phonons or spin–orbit coupling", "program": "dft", "known_error": "We have no test on such magnets, and in our tests on four magnetic dioxides of actinides HSE06 missed the measured gap by 0.3 eV on average."}, "notes": ["The least direct gap is taken within one spin.", "Whether the gap is direct is judged in the zone of the magnetic cell, which is twice as large as the crystal's primitive cell and folds its bands.", "Spin–orbit coupling, which is left out, splits a partly filled f shell, and may change this gap markedly.", "The remaining notes are on the crystal's structure and ground state.", "A partly filled 5f shell has several states in r²SCAN, and a calculation can end in one that is up to 0.1 eV per atom above the lowest, with another gap and another ranking of the magnetic orders.", "The ground state's moments on neptunium are the spins alone, without the orbital moments that spin–orbit coupling brings. The real moments on neptunium, and their order, may be quite different, or they may vanish.", "r²SCAN puts the filled 5f levels of neptunium too high and the empty ones too low, so the real gap may be much wider than r²SCAN's.", "r²SCAN can choose the wrong magnetic order, or give one to a crystal that really has none."], "caution": "Some of these results are doubtful; see the notes after them.", "structure": {"cell": {"a": 5.858, "b": 10.004, "c": 5.98, "beta": 109.58}, "sites": [["Na", "2a", 0, 0, 0], ["Na", "4g", 0, 0.3383, 0], ["Np", "4h", 0, 0.1682, 0.5], ["Ta", "2d", 0, 0.5, 0.5], ["N", "4i", 0.2423, 0, 0.6857], ["N", "8j", 0.2185, 0.3389, 0.6902]], "relaxed_in": "r²SCAN", "starting_structure": "a calculated one from the Alexandria database"}, "values": {"band_gap_eV": 0.57, "gap_type": "indirect", "least_direct_gap_eV": 0.71, "band_gap_with_spin_orbit_eV": null}, "ground_state": {"method": "r²SCAN", "program": "dft", "energy_above_hull_meV_per_atom": 32, "band_gap_eV": 0.18, "band_gap_with_spin_orbit_eV": 0.18, "magnetic_order": "ferromagnetic", "kind_of_order_is_decided_in_this_method": false}, "notes_on_the_results": {"notes": ["Both edges belong to the majority spin.", "HSE06's state is the lower of two that were found with the d or f orbitals filled differently, by 8 meV per atom.", "HSE06 with spin–orbit coupling isn't set up here for magnets. The change that the coupling makes in r²SCAN would leave a gap of 0.57 eV, but what it does to this partly filled shell there needn't hold in HSE06.", "The remaining notes are on the crystal's structure and ground state.", "The magnetic order is undecided, since an order that lay near or below parallel spins in rougher runs has no final run on this structure.", "A distortion to a lower symmetry strains the crystal by up to 0.7% and shifts atoms by up to 0.08 Å, which is averaged out in the structure that is given."]}, "run_times": {"this_property": ["HSE06 single point with band energies, 3 runs (24 atoms, 18 k-points, spin-polarised): from 16 min (bands at 7 k-points) to 36 min (bands at 13 k-points) on 16 vCPUs (Intel Xeon), summing to 67 min.", "PBEsol+U single point, 2 runs (24 atoms, 12 k-points, spin-polarised): 34 s to 8.8 min each on 4 vCPUs (Intel Xeon).", "PBEsol+U search for the lowest filling of the orbitals (24 atoms, 12 k-points, spin-polarised, light settings): 10 min on 4 vCPUs (Intel Xeon).", "Together these used 19 vCPU-hours."]}}